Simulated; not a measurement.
{"formula": "SrHfO3", "space_group": "Pm-3m", "property": "orbital make-up of the electronic states", "method": {"name": "r²SCAN, with Löwdin's projections of the states", "program": "our DFT code", "known_error": "In our tests on 61 crystals, our DFT code and VASP agreed within 0.05 eV on a centre and 1 point on a share nine times in ten, but another choice of orbitals often changes a share by 10 to 60% of itself, and typically moves a centre by 0.1 eV, or by 0.3 for an early metal's d and 0.7 for a metal's p."}, "notes": ["Our DFT code projects the states on free atoms' orbitals, made orthogonal by Löwdin's method, and our own script averages over energy, so counts and shares are approximate.", "A shell's centre is the mean energy of the middle 80% of its filled states, over all its element's atoms, and its marks are the means around their 10% and 90% points. Its count includes its share of the bonds, so a formally empty shell has one too.", "What a shell has below the lowest energy that is counted, as in the 2s bands of N, O and F, is left out, so its count can be short.", "Energies are from the valence-band top, and states are counted down to −12 eV. A shell may have gaps between its marks, so its centre is a mean and needn't be a level. Weight in a distant band can pull a mark far out, and the centre too.", "The shares of the highest filled and the lowest empty state are means over any states that are degenerate with them. Those within 0.3 eV can differ, since a flatter band nearby can outweigh that state.", "The rest of the states lies in shells that aren't named, such as most elements' outer s, or in no orbital, as between the atoms. Most metals' empty p shells aren't projected on, so their neighbours' counts and shares take in part of that weight.", "The empty d shell of Sr is projected on for the shares, and not for the counts.", "The d shell of Sr is wide enough to take in part of the neighbours' states, so its weight in the filled states can be too high.", "These states are calculated without spin–orbit coupling, which would split Hf 5d.", "The remaining notes are on the crystal's structure and ground state.", "The gap in r²SCAN is typically 20 to 30% too narrow, by our tests."], "caution": "The crystal's structure or ground state is in some doubt; see the notes after the results.", "values": {"filled_shells": {"Hf 5d": {"electrons_per_atom": 1.8, "centre_eV": -3.01, "lower_mark_eV": -3.9, "upper_mark_eV": -1.7}, "O 2p": {"electrons_per_atom": 5.1, "centre_eV": -1.9, "lower_mark_eV": -3.7, "upper_mark_eV": -0.5}}, "shares_within_0.3_eV_of_the_valence_band_top_percent": {"O 2p": 97, "Sr 4d": 2, "the rest": 1}, "shares_within_0.3_eV_of_the_conduction_band_bottom_percent": {"Hf 5d": 82, "Sr 4d": 16, "O 2p": 2, "the rest": 1}, "shares_of_the_highest_filled_state_percent": {"O 2p": 99, "the rest": 1}, "shares_of_the_lowest_empty_state_percent": {"Hf 5d": 82, "Sr 4d": 18}}, "structure": {"cell": {"a": 4.118}, "sites": [["Sr", "1a", 0, 0, 0], ["Hf", "1b", 0.5, 0.5, 0.5], ["O", "3c", 0, 0.5, 0.5]], "relaxed_in": "r²SCAN", "starting_structure": "a calculated one from the Materials Project"}, "ground_state": {"method": "r²SCAN", "program": "our DFT code", "energy_above_hull_meV_per_atom": 39, "magnetic_order": "none"}, "notes_on_the_results": {"notes": ["The remaining notes are on the crystal's structure and ground state.", "The crystal lies 39 meV per atom above another structure of this formula, one from the Materials Project in space group Pnma."]}, "run_times": {"this_property": ["Our DFT code, r²SCAN single point with density of states, 2 runs (5 atoms, 6×6×6 k-mesh, 14×14×14 k-mesh for the density of states): 4 to 9 s each on 4 vCPUs.", "Of these, the runs added for the analysis of the shells used 16 vCPU-seconds.", "Of these, the runs added for the analysis of the band edges used 36 vCPU-seconds."]}}